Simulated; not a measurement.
{"formula": "CoSb2S2O4F12", "space_group": "P-1", "property": "lattice thermal conductivity", "of": {"temperature_K": 300}, "method": {"name": "the phonons' Boltzmann equation with three-phonon, four-phonon and isotope scattering but none by spins, and wave-like tunnelling between branches, on forces from r²SCAN+U+rVV10", "program": "The DFT code, phono3py 4.13 and FourPhonon 1.3, with our own scripts for the force constants", "known_error": "In our tests near 300 K, some in PBEsol, crystals that were too anharmonic for this method or had imaginary modes came out at 0.3 to 4 times the measured value."}, "notes": ["The forces are those of the ferromagnetic state that was calculated, at 0 K. Heat that the spins carry is left out, and so is their scattering of phonons. That scattering would lower the lattice's part, above all where the spins are disordered. In our test at 300 K, MnF₂, MnO and MnTe, and NiO and Fe₂O₃ with a U, came out at 0.7 to 1.4 times their measured conductivities, but Cr₂O₃ at 3.4 times.", "Wavevectors q are in the reciprocal axes of the conventional cell.", "The values leave out spin–orbit coupling.", "The remaining notes are on the crystal's structure and ground state.", "In our tests on five chlorides and bromides, the gap in r²SCAN with a U was up to 1.5 eV too narrow. We have tested no fluoride, whose gap may be several eV too narrow.", "r²SCAN+U+rVV10 can choose the wrong magnetic order, or give one to a crystal that really has none."], "caution": "Some of these results are doubtful; see the notes after them.", "values": {"conductivity_W_per_m_K": null}, "structure": {"cell": {"a": 4.913, "b": 7.674, "c": 8.28, "alpha": 97.97, "beta": 90.69, "gamma": 97.92}, "sites": [["Co", "1a", 0, 0, 0], ["Sb", "2i", 0.4656, 0.7628, 0.2372], ["S", "2i", -0.0267, 0.6782, 0.7018], ["O", "2i", 0.1055, 0.7928, 0.8458], ["O", "2i", 0.2958, 0.2891, 0.342], ["F", "2i", 0.1957, 0.9132, 0.1896], ["F", "2i", 0.2639, 0.7022, 0.417], ["F", "2i", 0.2575, 0.5743, 0.1], ["F", "2i", 0.2641, 0.3805, 0.734], ["F", "2i", 0.3274, 0.0396, 0.6395], ["F", "2i", 0.3522, 0.1632, 0.9553]], "relaxed_in": "r²SCAN+U+rVV10 (U = 2.3 eV on Co)", "starting_structure": "a measured one from the Crystallography Open Database"}, "ground_state": {"method": "r²SCAN+U+rVV10", "program": "dft", "energy_above_hull_meV_per_atom": 20, "magnetic_order": "ferromagnetic", "kind_of_order_is_decided_in_this_method": false}, "notes_on_the_results": {"notes": ["The conductivity isn't settled, since the calculation gives its phonons a mean width of 34.5% of their frequencies, counting none as over 100%, which is too wide for the method, whose limit is 8%. That width may be the method's error, since the crystal has stiff bonds, with phonons up to 1328 cm⁻¹, and where such bonds swing, as in a molecular ion, this method can overstate four-phonon scattering. Without four-phonon scattering, whose calculated rates are unsure once they are so high, the mean width would be 5.4%. The fitted force constants give no imaginary phonon.", "Much of the heat would pass by tunnelling between modes, which this method overestimates in a crystal of weakly bound layers, chains or molecules. The solution itself came to 0.88 W/(m K), as a mean over directions. That and the figures below may be far off, and count as no values. In our tests, crystals that were too anharmonic mostly came out at 0.4 to 0.9 times their measured conductivities, but CuI at 4 times. The force constants were fitted to the forces in 142 randomly displaced supercells, with Born charges found by perturbation theory with PBEsol+U, on the crystal as relaxed in that, with a U of 3.32 eV on Co.", "By direction, the solution came to 1.34 W/(m K) along a, 0.65 along b and 0.66 along c, and its principal values are 0.50, 0.68 and 1.46. The lowest lies 43° from c. The lowest isn't settled, since much of it is tunnelling between modes, which this method overestimates across weakly bound layers or chains. The middle principal value, 0.68, may be too high, since 90% of it is tunnelling between modes, which this method overestimates across weakly bound chains or molecules.", "The heat capacity is 2.24 MJ/(m³ K). In displacements as large as classical thermal motion's, the cubic forces are 16% of the harmonic ones. The strongest bonds set that figure, which says little of a loosely held atom. Over all the modes, most of which carry little heat, the phonons' widths are on average 34.5% of their frequencies, and would be 5.4% without four-phonon scattering. Four-phonon collisions make 62% of the scattering of those that carry the heat.", "Half of the heat is carried by phonons below 29 cm⁻¹, and nine tenths below 510, in a spectrum that reaches 1328 and whose widest gap runs from 698 to 1124. Half is carried by free paths of over 1.3 nm, in modes that hold 0.71% of the heat capacity. Half is carried by phonons that are faster than 1.4 km/s, and half by those that live longer than 0.89 ps. These medians follow whichever modes still carry the heat, so more scattering can raise them.", "By frequency, in steps of 100 cm⁻¹ from zero, the shares of the heat are 76, 3, 6, 4, 0, 5 and 6%. By branch, counted from the lowest at each wavevector, the first 6 carry 18, 24, 23, 4, 2 and 1%, and the other 57 together 28%.", "These are the 8 modes with the largest shares of the heat on this mesh of 315 wavevectors, each with its number of equivalent wavevectors, its frequency, speed and lifetime, and their joint share: branch 3 at q = (1/9, 0, 0), ×2, 24 cm⁻¹, 3.1 km/s, 2.8 ps, 4.6%; branch 2 at q = (0, 1/7, 0), ×2, 10 cm⁻¹, 1.8 km/s, 8.8 ps, 3.9%; branch 3 at q = (0, 1/7, 0), ×2, 18 cm⁻¹, 2.9 km/s, 2.6 ps, 2.9%; branch 2 at q = (0, 0, 1/5), ×2, 12 cm⁻¹, 1.7 km/s, 5.2 ps, 2.7%; branch 3 at q = (0, 0, 1/5), ×2, 18 cm⁻¹, 2.4 km/s, 2.5 ps, 2.6%; branch 1 at q = (0, 0, 1/5), ×2, 9 cm⁻¹, 1.2 km/s, 6.6 ps, 1.8%; branch 3 at q = (1/9, 0, −1/5), ×2, 33 cm⁻¹, 2.5 km/s, 1.6 ps, 1.6%; branch 2 at q = (0, 1/7, −1/5), ×2, 16 cm⁻¹, 1.9 km/s, 2.6 ps, 1.5%. The modes nearest Γ also stand for the longer waves that the mesh misses, so their shares, and those of the lowest frequencies, depend on the mesh. The four-phonon rates are sampled at random, so the lifetime and share of a mode that is scattered mostly that way can be far off.", "It would be 30% higher without four-phonon scattering, the same with one isotope of each element, and the same by relaxation times. Tunnelling between modes gives 89% of it, or 0.78 W/(m K), which is left out of the shares of the heat above. In grains of 100 nm, whose walls scatter every phonon, it is 0.87 W/(m K), or 99% as much. Of the heat in those grains, tunnelling aside, half is carried below 30 cm⁻¹ and nine tenths below 512, and the lowest three branches carry 64%. Tunnelling isn't calculated again for the mean values without four-phonon scattering, with one isotope of each element and in grains, but is held at 0.78 W/(m K).", "By the fitted force constants, the lowest optical mode at Γ is 40 cm⁻¹, with 46% of its kinetic energy on Sb and 38% on F; and the lowest mode of the waves that double the cell, at q = (0, 0, 1/2), is 19 cm⁻¹, moving the atoms mostly along b, with 36% of its kinetic energy on Sb, 35% on F and 10% on Co. Under 40 cm⁻¹ the fit can be off by tens of cm⁻¹, and can hide a weak instability.", "At 300 K its phonons are strongly damped. Heat then also shifts their frequencies, which is left out, and can change the value by a third or more. The widths and the four-phonon share may be too high, and the conductivity too low, since the crystal has stiff bonds, with phonons up to 1328 cm⁻¹, and where such bonds swing, as in a molecular ion, this method can overstate four-phonon scattering.", "In its harmonic spectrum, by frozen waves, a mode at Γ or on the zone's boundary is too soft, beside the calculation's noise, to be sure of its frequency or that it's real.", "The remaining notes are on the crystal's structure and ground state.", "Its volume ends 7% smaller than in the measured structure from which it began. The calculation leaves out thermal and zero-point expansion.", "The magnetic order is undecided, since the lowest states are too close to rank with confidence."]}, "run_times": {"this_property": ["Drawing of randomly displaced supercells: 3 s on 4 vCPUs (Intel Xeon).", "r²SCAN+U+rVV10 single point, 146 runs (spin-polarised): from 22 s (63 atoms, 4 k-points) to 7.0 min (105 atoms, 6 k-points) on 16 vCPUs (AMD EPYC), summing to 3.3 h.", "PBEsol+U single point, 4 runs (21 atoms, spin-polarised): from 12 s (18 k-points, light settings) to 19 s (36 k-points) on 4 vCPUs (AMD EPYC), summing to 61 s.", "PBEsol+U search for the lowest filling of the orbitals, 2 runs (21 atoms, spin-polarised, light settings): 13 s (8 k-points) and 63 s (12 k-points) on 4 vCPUs (AMD EPYC).", "PBEsol+U relaxation, 3 runs (21 atoms, spin-polarised): from 9 s (32 k-points, 2 steps) to 46 s (36 k-points, 12 steps) on 16 vCPUs (AMD EPYC), summing to 87 s.", "PBEsol+U single point with band energies, 2 runs (21 atoms, 120 k-points, spin-polarised): 20 s (bands at 31 k-points) and 34 s (bands at 108 k-points) on 16 vCPUs (AMD EPYC).", "PBEsol+U DFPT permittivity and Born charges with their ground state (21 atoms, 32 k-points, spin-polarised): 3.5 min on 16 vCPUs (AMD EPYC).", "phono3py and FourPhonon, phonon Boltzmann transport with three-phonon scattering and randomly sampled four-phonon processes, after a fit of force constants to given forces (21 atoms, 315 three-phonon q-points): 15 min on 16 vCPUs (Intel Xeon).", "Together these used 59 vCPU-hours."]}}